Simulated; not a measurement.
{"formula": "Tb2Mn12P7", "space_group": "P-6", "property": "Bader charges", "method": {"name": "r²SCAN, with Bader's analysis of the density", "program": "our DFT code", "known_error": "In our tests on ten compounds of lanthanides with 4f in the core, our DFT code's charge on the lanthanide was 0.03 to 0.08 e higher than VASP's, and no other element's differed by more."}, "notes": ["Sites are numbered by element in the order of the structure's list, and are given only where an element's atoms differ by 0.05 e or more.", "A Bader charge is not an oxidation state: in a salt it's usually smaller, and in an alloy it also counts how the atoms share the space.", "Our own script averages the atoms' charges, and gives any maximum of the density on a bond between two like atoms of a non-metal or metalloid to those atoms.", "Electrons between the atoms, as in an electride, count as an atom's unless the density has a maximum there.", "The remaining notes are on the crystal's structure and ground state.", "Tb is calculated as trivalent, with its 4f electrons held in the core, so their moment and levels are left out. Its PAW file is pslibrary's, regenerated with an added f projector that was set by agreement with VASP.", "r²SCAN can give a metal moments that are too large, or that the real one lacks, and can choose the wrong order.", "r²SCAN's large moments on Mn made several metals' volumes over 5% too large in our tests."], "caution": "The crystal's structure or ground state is in some doubt; see the notes after the results.", "structure": {"cell": {"a": 9.655, "c": 3.683}, "sites": [["Tb", "1a", 0, 0, 0], ["Tb", "1d", "1/3", "2/3", 0.5], ["Mn", "3j", 0.0984, 0.3821, 0], ["Mn", "3j", 0.392, 0.2176, 0], ["Mn", "3k", 0.0509, 0.7643, 0.5], ["Mn", "3k", 0.5361, 0.1049, 0.5], ["P", "1e", "2/3", "1/3", 0], ["P", "3j", 0.0826, 0.621, 0], ["P", "3k", 0.2492, 0.0445, 0.5]], "relaxed_in": "r²SCAN", "starting_structure": "a calculated one from the Materials Project"}, "values": {"mean_charges_e": {"Tb": 1.55, "Mn": 0.58, "P": -1.45}, "charges_of_unlike_sites_e": {"Mn1": 0.53, "Mn2": 0.51, "Mn3": 0.46, "Mn4": 0.83, "P1": -1.29, "P2": -1.46, "P3": -1.48}, "mean_basin_volumes_Å3": {"Tb": 15.5, "Mn": 11.5, "P": 18.4}}, "ground_state": {"method": "r²SCAN", "program": "our DFT code", "energy_above_hull_meV_per_atom": 0, "magnetic_order_without_4f_moments": "antiferromagnetic"}, "notes_on_the_results": {"notes": ["The remaining notes are on the crystal's structure and ground state.", "A non-collinear magnetic order, of which none was calculated, is likely to be lower.", "In its magnetic order, a distortion strains the crystal by up to 0.2% and shifts atoms by up to 0.04 Å, which is averaged out in the structure that is given."]}, "run_times": {"this_property": ["Our DFT code, r²SCAN single point with Bader charges (42 atoms, 160 k-points, spin-polarised): 13 min on 16 vCPUs (AMD EPYC)."]}}